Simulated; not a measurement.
{"formula": "Zr2InC", "space_group": "P6_3/mmc", "property": "Raman spectrum", "method": {"name": "harmonic modes at Γ, from force constants by perturbation theory in r²SCAN", "program": "The DFT code, with our own scripts for the modes and their symmetries", "known_error": "In our tests on 8 metals, half of 23 measured Raman lines were met within 2.1%, but three were 13 to 15% off."}, "notes": ["The lines' areas aren't calculated.", "The k-points can move a metal's low modes far: in our tests a denser mesh raised one by half in one metal, and made a large imaginary one real in another."], "caution": "Some of these results are doubtful; see the notes after them.", "structure": {"cell": {"a": 3.363, "c": 15.029}, "sites": [["Zr", "4f", "1/3", "2/3", 0.5824], ["In", "2c", "1/3", "2/3", 0.25], ["C", "2a", 0, 0, 0]], "relaxed_in": "r²SCAN", "starting_structure": "a calculated one from the Materials Project"}, "values": {"lines_allowed_by_symmetry": 4, "strongest_line_cm-1": null, "strongest_line_percent_of_area": null, "strongest_line_efficiency_1e-9_per_cm_per_sr": null, "total_efficiency_1e-9_per_cm_per_sr": null, "lines": [{"frequency_cm-1": 66, "symmetry": "E2g", "kinetic_energy_and_motion": "In 99%"}, {"frequency_cm-1": 179, "symmetry": "E2g", "kinetic_energy_and_motion": "Zr 99%"}, {"frequency_cm-1": 181, "symmetry": "E1g", "kinetic_energy_and_motion": "Zr 100%"}, {"frequency_cm-1": 261, "symmetry": "A1g", "kinetic_energy_and_motion": "Zr 100%"}], "optical_modes_by_where_symmetry_allows_them": {"Raman": "A1g + E1g + 2E2g", "infrared": "2A2u + 2E1u", "neither Raman nor infrared": "2B1g + 2B2u + 2E2u"}}, "ground_state": {"method": "r²SCAN", "program": "dft", "energy_above_hull_meV_per_atom": 0, "magnetic_order": "none"}, "notes_on_the_results": {"notes": ["In r²SCAN the crystal has no gap, so any laser would be in resonance.", "A separate calculation of its harmonic spectrum, by frozen waves, found no imaginary mode at its own wavevectors."]}, "run_times": {"this_property": ["r²SCAN DFPT Γ-point phonons with their ground state (8 atoms, 900 k-points): 4.5 min on 16 vCPUs (AMD EPYC)."]}}